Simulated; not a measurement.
{"material": "amorphous Ti₆₂Mg₃₈ oxide", "nominal_atomic_percent": {"Mg": 14.5, "O": 61.83, "Ti": 23.66}, "how_its_cells_were_made": "The learned potential PET-MAD-S 1.6 cooled 6 melts of about 101 atoms (starting temperature 2800 to 3300 K) at 61 to 73 K/ps, with its pressure corrected to DFT's, to 45% of their starting temperature, and then to 300 K in a few ps. VASP, in r²SCAN+rVV10 without spin, then relaxed each glass's atoms and volume at 0 K. Springs kept the hot anions from pairing. So fast a quench leaves more disorder than a real glass has, and the composition may really crystallise or unmix.", "cell": "Number 2 of 6. One cell's values scatter about the glass's.", "atoms_in_the_cell": {"Mg": 14, "O": 62, "Ti": 24}, "structure": {"method": "A learned potential's quench, last relaxed in r²SCAN+rVV10 by our DFT code.", "cubic_cell_side_angstrom": 10.467, "positions_angstrom": {"Mg": [[2.38, 2.55, 0.12], [10.15, 6.42, 7.19], [4.54, 0.5, 4.55], [4.95, 7.4, 9.95], [7.11, 2.56, 5.5], [2.58, 0.12, 6.7], [3.14, 7.79, 6.88], [3.91, 2.63, 7.5], [7.73, 8.02, 7.94], [4.22, 3.44, 2.74], [2.68, 5.18, 8.95], [10.28, 7.6, 10.41], [8.12, 2.48, 9.62], [5.51, 8.41, 5.33]], "O": [[0.05, 6.06, 1.12], [8.32, 6.63, 6.37], [9.21, 6.75, 8.97], [4.38, 2.07, 0.25], [10.1, 5.96, 3.89], [1.06, 5.23, 7.77], [9.49, 4.13, 2.29], [2.53, 0.74, 4.24], [6.27, 7.85, 1.31], [3.96, 4.49, 6.8], [2.35, 2.14, 6.33], [2.09, 0.48, 0.24], [1.66, 7.68, 2.75], [0.53, 0.22, 6.4], [3.47, 3.59, 4.5], [6.53, 6.55, 8.89], [2.55, 2.4, 2.29], [3.6, 9.8, 2.26], [9.33, 4.15, 9.85], [7.07, 2.55, 0.9], [1.97, 4.63, 0.35], [4.97, 7.35, 3.47], [9.35, 9.66, 4.32], [6.54, 4.31, 6.59], [7.72, 8.98, 9.71], [0.69, 7.59, 5.85], [7.91, 1.59, 3.74], [4.22, 0.74, 8.2], [9.15, 9.28, 7.27], [0.28, 9.42, 10.02], [5.39, 1.6, 6.02], [5.56, 4.86, 3.85], [5.29, 1.85, 3.1], [5.59, 6.48, 6.0], [4.51, 4.17, 9.12], [3.88, 9.38, 5.82], [2.22, 3.01, 8.66], [0.4, 2.36, 0.59], [1.88, 7.43, 10.27], [10.04, 2.6, 7.38], [9.36, 0.99, 9.35], [0.08, 2.14, 3.91], [6.38, 9.21, 7.0], [7.84, 1.23, 6.87], [0.92, 4.05, 5.28], [4.19, 9.22, 10.03], [2.2, 5.28, 2.99], [8.69, 0.33, 1.54], [2.18, 9.13, 8.02], [5.19, 4.52, 1.4], [4.03, 6.66, 1.15], [4.0, 6.62, 8.33], [6.09, 10.37, 1.19], [2.96, 6.55, 5.29], [6.92, 4.06, 9.18], [9.01, 8.0, 1.59], [7.63, 5.7, 1.04], [8.34, 4.04, 4.94], [6.48, 1.03, 9.14], [7.49, 6.4, 3.52], [5.96, 9.73, 3.82], [0.54, 0.08, 2.26]], "Ti": [[7.67, 9.15, 0.9], [10.22, 9.14, 5.85], [1.46, 6.59, 4.1], [6.08, 0.47, 7.32], [2.22, 9.17, 9.76], [5.15, 8.92, 2.45], [5.47, 5.27, 7.88], [8.01, 5.56, 9.74], [9.9, 3.97, 4.09], [9.49, 0.81, 7.54], [2.29, 6.33, 1.41], [7.25, 5.63, 5.38], [9.49, 0.66, 3.32], [1.13, 3.47, 7.26], [4.91, 0.47, 9.93], [4.19, 5.24, 5.18], [6.75, 1.38, 2.26], [0.09, 4.18, 0.72], [0.0, 0.52, 0.41], [2.31, 0.59, 2.36], [5.6, 3.49, 0.03], [2.01, 2.55, 4.54], [9.02, 6.31, 2.33], [5.87, 6.1, 2.43]]}}, "density": {"method": "The volume that VASP's r²SCAN+rVV10 gave after the learned potential's quench.", "known_error": "It was 4% from the measured density (root mean square) in 45 oxide glasses and dense films.", "g_per_cm3": 3.59}, "thermal_conductivity": {"method": "Calculated by the harmonic theory of Allen and Feldman, in r²SCAN+rVV10 without spin, by our plane-wave PAW DFT code. That relaxed the cell's atoms again at its volume, to 0.003 eV/Å, and found its force constants by perturbation theory, at 500 eV and Γ. They were interpolated to 4×4×4 wavevectors, with the long-ranged forces of the Born charges. A mode's diffusivity sums its couplings to the others by the heat flux, and we gave that sum's delta function a Gaussian's standard deviation of 1.2 meV, which is four spacings of the lower half of the modes. The modes have Bose–Einstein statistics, and the structure is frozen at every temperature. Anharmonicity, the long free paths of sound waves, any electrons' heat and a film's interfaces are left out.", "known_error": "It usually reads low, and it failed its check on films. For about 55 bulk oxide glasses at room temperature, it gave a median 0.8 of the measured value, and 0.65 to 1.1 for eight in ten. About a quarter of those were measured as diffusivities, which we multiplied by our own heat capacities. For 19 oxide and nitride films the median was 0.8 too, but that range was 0.5 to 1.6, and it predicted the changes between one laboratory's films no better than assuming none. In–Zn and In–Ga–Zn oxides read 0.45 to 0.75, and no oxide of Hf or Zr could be checked. Other temperatures are nearly unchecked, and the cold values can be much lower still, as Si₃N₄'s was at 100 K.", "at_300_k_w_per_m_k": 1.19, "along_x_y_and_z_at_300_k_w_per_m_k": [1.17, 1.17, 1.24], "by_temperature_w_per_m_k": {"100 K": 0.527, "150 K": 0.784, "200 K": 0.969, "250 K": 1.1, "300 K": 1.19, "400 K": 1.31, "500 K": 1.38, "600 K": 1.42}}, "dielectric_response": {"method": "Perturbation theory in r²SCAN+rVV10 by our DFT code, on a shifted 2×2×2 mesh, with the ions' part from the harmonic modes at Γ. One soft mode can dominate that part in a cell.", "known_error": "These weren't themselves checked against measurements. In 356 oxide cells both constants were a median 2% above those of a method in VASP, whose static constant erred by about 25% against measured oxides. That one was 1.6 to 1.8 times too high for five of nine films with much La or Zr, and only 0.4 to 0.6 of the four highest measured constants, those of Nb₂O₅, SrTa₂O₆, LaLuO₃ and a bismuth borate.", "electronic_dielectric_constant": 4.4, "static_dielectric_constant": 19.5, "mean_born_charges_e": {"Mg": 2.28, "O": -2.3, "Ti": 4.61}}, "run_times": ["r²SCAN+rVV10 relaxation, perturbation theory with a field and Allen–Feldman sums in our DFT code (100 atoms): 526 s on 16 vCPUs (AMD EPYC)."]}